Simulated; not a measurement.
{"formula": "BiTeCl", "space_group": "P6_3mc", "property": "an insulator's quasiparticle gap, with spin–orbit coupling", "method": {"name": "G₀W₀ with spin–orbit coupling, starting from the crystal as relaxed in r²SCAN+rVV10", "program": "dft", "run_in": "G₀W₀ with spin–orbit coupling", "as_run": ["G₀W₀ from r²SCAN, by the DFT code, on the structure that r²SCAN+rVV10 relaxed in the DFT code, with the screening's full dependence on frequency and without phonons. Each band edge is then moved as spin–orbit coupling moves it in r²SCAN."], "by_quantity": ["band gap, least direct gap: G₀W₀ from r²SCAN, plus r²SCAN's shift by spin–orbit coupling"], "in_general": "One step of many-body perturbation theory corrects the band edges, usually r²SCAN's. With elements beyond Ni, each then moves as spin–orbit coupling moves it in r²SCAN. Excitons and phonons are left out. On 23 heavy-atom crystals it missed measured gaps by 0.2 eV on average and 0.9 at worst, mostly too wide. Beyond those, CsF's was 0.8 too narrow. Copper's filled d levels make gaps about 1 eV too narrow, probably partly because our basis is incomplete. The DFT code calculates the quasiparticle levels, and r²SCAN's with and without the coupling. Our own scripts extrapolate the first in plane waves and k-points, interpolate them onto the crystal's denser bands, and add the coupling's effect.", "caveats": ["No parameter was fitted to measurement, but r²SCAN is G₀W₀'s usual start here because it came nearest to measured gaps in tests, which may have included this crystal."]}, "notes": ["G₀W₀ from r²SCAN, by the DFT code, on the structure that r²SCAN+rVV10 relaxed in the DFT code, with the screening's full dependence on frequency and without phonons. Each band edge is then moved as spin–orbit coupling moves it in r²SCAN."], "values": {"band_gap_by_G₀W₀_plus_r²SCAN's_shift_by_spin–orbit_coupling_in_eV": 1.18, "least_direct_gap_by_G₀W₀_plus_r²SCAN's_shift_by_spin–orbit_coupling_in_eV": 1.22, "excess_of_the_least_direct_gap_over_the_band_gap_by_G₀W₀_plus_r²SCAN's_shift_by_spin–orbit_coupling_in_eV": 0.04}, "structure": {"cell": {"a": 4.257, "c": 12.628}, "sites": [["Bi", "2b", "1/3", "2/3", 0], ["Te", "2b", "1/3", "2/3", 0.3619], ["Cl", "2a", 0, 0, 0.1324]], "relaxed_in": "r²SCAN+rVV10", "starting_structure": "a calculated one from the Materials Project"}, "notes_on_the_results": {"notes": ["Band gap in G₀W₀, with spin–orbit coupling: 1.18 eV, indirect, from a point near k = (0.04, 0.03, 0) to a point near k = (0.01, 0.01, 0). At their nearest, the two edges' k-points lie 0.07 Å⁻¹ apart. The least direct gap is 1.22 eV, at a point near k = (0.01, 0.01, 0). Here k is in the reciprocal axes of the conventional cell. Without the coupling the band gap is 2.09 eV. The steps and the error that follow are of that gap.", "In r²SCAN without rVV10, G₀W₀'s two edge states lie 1.54 eV apart. With bare exact exchange in place of r²SCAN's exchange and correlation they would lie 6.2 eV apart, so screening takes back 4.2 eV. The quasiparticles' weights Z are 0.77 at the top and 0.79 at the bottom.", "Convergence: 50 k-points, with the screening and the empty bands cut off at 100 eV, give an unconverged 1.96 eV. Extrapolating the mesh, from 32 and 50 points, changes that by +0.02 eV. Extrapolating the basis, by runs with harder PAW files and cutoffs of up to 260 eV on a coarser mesh, and by a remainder that is fitted to higher cutoffs in small cells, changes it by +0.11 eV. The numerical error is about ±0.06 eV, mostly from the basis."], "on_the_method": {"caveats": ["The numerical error is about ±0.06 eV, mostly from the basis."], "uncertainty_of_the_calculation": {"band gap": "0.06 eV"}}}, "run_times": {"this_calculation": ["G₀W₀@r²SCAN quasiparticle energies with their ground state, 6 runs (6 atoms): from 9 s (4 k-points, 530 bands, 105 eV screening cutoff) to 78 s (4 k-points, 1,932 bands, 260 eV screening cutoff) on 4 vCPUs (AMD EPYC), summing to 3.4 min.", "r²SCAN+rVV10 single point with band energies, 2 runs (6 atoms, 54 k-points): 6 s (bands at 4 k-points) and 12 s (bands at 3 k-points) on 4 vCPUs (AMD EPYC).", "r²SCAN single point, 2 runs (6 atoms): 6 s (54 k-points) and 10 s (243 k-points) on 4 vCPUs (AMD EPYC).", "r²SCAN single point with band energies, 5 runs (6 atoms, 54 k-points): from 4 s (bands at 3 k-points) to 11 s (bands at 48 k-points) on 4 vCPUs (AMD EPYC), summing to 40 s.", "r²SCAN+SOC single point with band energies (6 atoms, 54 k-points, with a search for the band edges over many further k-points): 7 s on 16 vCPUs (AMD EPYC).", "Together these used 21 vCPU-minutes."]}}